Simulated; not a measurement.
{"formula": "TiSe2", "space_group": "P-3m1", "property": "dilute substitutional solute", "of": {"solute": "S"}, "method": {"name": "r²SCAN+rVV10 supercell, relaxed in a fixed cell and corrected for its strain", "program": "dft", "known_error": "In pure non-magnetic metals, plain r²SCAN missed 22 measured heats of solution by 0.13 eV on average and up to 0.5, 32 changes of volume by 0.6 Å³ and up to 3.8, with transition metals' the worst, and 18 bindings with a vacancy by 0.07 eV and up to 0.2, and all three heats at saturation were 0.3 to 0.7 eV too high; no compound was checked."}, "notes": ["One atom of S took the place of one of Se or Ti in a supercell of 54 atoms that repeats every 10.6 Å, and the atoms were relaxed in the fixed cell. Each of two unlike sites was calculated."], "caution": "The crystal's structure or ground state is in some doubt; see the notes after the results.", "structure": {"cell": {"a": 3.543, "c": 6.083}, "sites": [["Ti", "1a", 0, 0, 0], ["Se", "2d", "1/3", "2/3", 0.2501]], "relaxed_in": "r²SCAN+rVV10", "starting_structure": "a measured one from the Crystallography Open Database"}, "values": {"replaces": "Se", "heat_of_solution_from_its_element_eV": -1.17, "chemical_potential_of_the_replaced_atom_for_that_heat_from_its_element_eV": -0.87, "heat_of_solution_at_saturation_eV": 0.02, "change_of_volume_Å3_per_solute_atom": -2.9}, "ground_state": {"method": "r²SCAN+rVV10", "program": "dft", "energy_above_hull_meV_per_atom": 0, "magnetic_order": "none"}, "notes_on_the_results": {"notes": ["Its heat of solution on Se is −1.17 eV, counted from orthorhombic S₈ (space group Fddd), so dissolving it gives off heat. That is for the growth of the host that favours the solute most, with a chemical potential, counted from the element at 0 K, of −0.87 eV for Se, in equilibrium with solid Ti₁₃Se₂₄ (structure by analogy). The heat would be 1.32 eV on Ti, in the growth that favours each. So those differences needn't be site preferences. The S prefers the site of Se to that of Ti by 4.23 eV where the host is grown poorest in Se, and the site of Se to that of Ti by 1.63 eV where it is poorest in Ti. At saturation the heat on Se is 0.02 eV, with chemical potentials, counted from the elements at 0 K, of −0.33 eV for S and 0.00 eV for Se, in equilibrium with solid TiSeS from the Materials Project. With little or no cost even then, it may dissolve far beyond the dilute limit, or form a compound that isn't listed.", "With the S on Se, relaxing moves the nearest atoms: 3 Ti by 0.04 Å inwards. The S ends 0.16 Å off the site, and as nearest neighbours has 3 Ti at 2.42 Å. By the cell's stress and the host's bulk modulus, each atom of S would shrink the crystal by 2.9 Å³, or 13% of a mean atom's volume. This state has no moments, and no run started with one on the solute.", "On Ti the S would change the volume by +3.2 Å³, and has 6 Se at 2.49 Å.", "No site between the atoms was calculated. Each cell was relaxed again after the S had been pushed 0.3 Å off its place, so that no symmetry could hold it. That gained no more than 0.02 eV. A lower form may still have been missed. Zero-point motion and the entropy of vibrations are left out.", "The remaining notes are on the crystal's structure and ground state.", "Only estimates put some other structures of this formula higher, so one may still be lower. They rest on stored DFT results in the DFT code's r²SCAN, shifted by a fit to the scale of the DFT code's r²SCAN+rVV10. Only the shift depends on structures that a learned potential relaxed."]}, "run_times": {"this_property": ["Choice of a supercell: 3 s on 16 vCPUs (AMD EPYC).", "r²SCAN+rVV10 single point, 7 runs: from 16 s (3 atoms, 2,592 k-points) to 2.1 min (54 atoms, 144 k-points) on 16 vCPUs (AMD EPYC), summing to 6.4 min.", "r²SCAN+rVV10 relaxation in a fixed cell, 6 runs (54 atoms, 18 k-points): from 34 s (5 steps) to 2.0 min (7 steps) on 16 vCPUs (AMD EPYC), summing to 6.9 min.", "Together these used 3.6 vCPU-hours.", "Its runs, timed or not, include those on the perfect crystal, but not any shared ones behind its elements' energies and its competing phases."]}}